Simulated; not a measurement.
{"formula": "CrTe", "space_group": "P6_3/mmc", "property": "phonon spectrum", "method": {"name": "harmonic phonons by finite displacements in r²SCAN", "program": "The DFT code for the forces and phonopy 4.13 for the interpolation, with our own scripts for the force constants and sums", "known_error": "In our tests on crystals that r²SCAN makes magnetic metals, the highest optical frequency at Γ, without any longitudinal shift, was typically 4% from the measured one and at worst 19% (12 crystals), but it gave a stable ferromagnet (hcp Co) a large imaginary mode in two programs."}, "notes": ["The force constants are from frozen waves at 4 distinct wavevectors, on a superlattice that is at least 8 Å across.", "The electrons are smeared by 0.15 eV, which weakens any anomaly that comes from the Fermi surface.", "On a superlattice under 10 Å across the displacements may be off by 5% or more, since it has few of the long waves on which they rest.", "The sums over the modes are given whether or not the crystal survives to each temperature, and leave out anharmonicity, thermal expansion, the electrons' part and the spins' part.", "The k-points can move a metal's low modes far: in our tests a denser mesh raised one by half in one metal, and made a large imaginary one real in another.", "An instability that the Fermi surface causes between the calculated wavevectors could be missed, as could a weak one to a uniform strain.", "The Debye temperature is that of a Debye spectrum with the same mean frequency, and can lie far from the usual one, which rests on the sound waves.", "The dispersion's lines are in the reciprocal axes of the conventional cell, and run from Γ up to the wave that doubles the primitive cell. A point with * is interpolated, which is least sure for the lowest branches, and can make a real mode imaginary. On a superlattice under 10 Å across, a low mode with * can be off by half or more, as one was in our test of HfVGe.", "The values leave out spin–orbit coupling.", "The remaining notes are on the crystal's structure and ground state.", "r²SCAN can give a metal moments that are too large, or that the real one lacks, and can choose the wrong order.", "r²SCAN's large moments on Cr made several metals' volumes over 5% too large in our tests.", "r²SCAN puts the magnetic metals Cr, Fe and Co too low in energy beside many of their compounds, so this crystal's energy above the hull may be too high."], "values": {"has_imaginary_modes": false, "highest_frequency_cm-1": 204, "optical_frequencies_at_gamma_cm-1": [101, 101, 109, 124, 124, 155, 167, 167, 204], "frequencies_at_zone_boundary_cm-1": {"A": [56, 56, 56, 56, 85, 85, 155, 155, 155, 155, 177, 177], "M": [58, 68, 80, 91, 92, 119, 128, 140, 151, 160, 162, 193], "L": [72, 72, 81, 81, 106, 106, 146, 146, 154, 154, 169, 169]}, "dispersion_cm-1": {"(ζ, 0, 0)": {"ζ = 0": [0, 0, 0, 101, 101, 109, 124, 124, 155, 167, 167, 204], "ζ = 1/8*": [15, 23, 40, 101, 101, 102, 126, 131, 152, 166, 168, 202], "ζ = 1/4*": [32, 44, 77, 90, 99, 101, 132, 141, 144, 163, 168, 197], "ζ = 3/8*": [49, 60, 83, 94, 96, 106, 133, 138, 149, 160, 165, 194], "ζ = 1/2": [58, 68, 80, 91, 92, 119, 128, 140, 151, 160, 162, 193]}, "(ζ, ζ, 0)": {"ζ = 0": [0, 0, 0, 101, 101, 109, 124, 124, 155, 167, 167, 204], "ζ = 1/6*": [43, 50, 85, 87, 94, 105, 135, 140, 144, 161, 168, 195], "ζ = 1/4*": [69, 71, 80, 84, 105, 113, 128, 142, 149, 158, 162, 190], "ζ = 1/3*": [73, 78, 78, 99, 99, 120, 122, 147, 147, 157, 157, 188], "ζ = 1/2": [58, 68, 80, 91, 92, 119, 128, 140, 151, 160, 162, 193]}, "(0, 0, ζ)": {"ζ = 0": [0, 0, 0, 101, 101, 109, 124, 124, 155, 167, 167, 204], "ζ = 1/8*": [14, 14, 26, 95, 95, 108, 129, 129, 156, 167, 167, 202], "ζ = 1/4*": [28, 28, 49, 83, 83, 104, 139, 139, 161, 164, 164, 196], "ζ = 3/8*": [42, 42, 69, 69, 70, 97, 148, 148, 161, 161, 168, 187], "ζ = 1/2": [56, 56, 56, 56, 85, 85, 155, 155, 155, 155, 177, 177]}}, "density_of_states": {"bin_width_cm-1": 20, "percent_of_modes": [0, 2, 6, 16, 13, 13, 5, 27, 11, 6, 0]}, "mean_frequency_cm-1": 119, "mean_frequency_by_element_cm-1": {"Cr": 141, "Te": 97}, "debye_temperature_of_the_mean_frequency_K": 228, "widest_gap_cm-1": 0, "zero_point_energy_meV_per_atom": 22.1, "vibrational_free_energy_meV_per_atom": {"50 K": 21, "100 K": 15, "200 K": -10, "298 K": -48, "600 K": -207, "1000 K": -477}, "vibrational_entropy_J_per_K_mol_atoms": {"50 K": 5.9, "100 K": 16.6, "200 K": 31.7, "298 K": 41.2, "600 K": 58.3, "1000 K": 71.0}, "isochoric_heat_capacity_J_per_K_mol_atoms": {"50 K": 11.0, "100 K": 19.4, "200 K": 23.3, "298 K": 24.2, "600 K": 24.8, "1000 K": 24.9}, "isochoric_specific_heat_at_298_K_J_per_g_K": 0.269, "mean_on_site_force_constant_N_per_m": {"Cr": 65, "Te": 80}, "rms_displacement_along_one_axis_at_298_K_Å": {"Cr": 0.114, "Te": 0.105}, "rms_displacement_along_one_axis_at_0_K_Å": {"Cr": 0.051, "Te": 0.04}, "rms_displacement_by_axis_at_298_K_Å": {"Cr": {"c": 0.105, "perpendicular to c": 0.118}, "Te": {"c": 0.108, "perpendicular to c": 0.103}}}, "structure": {"cell": {"a": 4.127, "c": 6.44}, "sites": [["Cr", "2a", 0, 0, 0], ["Te", "2c", "1/3", "2/3", 0.25]], "relaxed_in": "r²SCAN", "starting_structure": "a calculated one from the Materials Project"}, "ground_state": {"method": "r²SCAN", "program": "dft", "energy_above_hull_meV_per_atom": 29, "magnetic_order": "ferromagnetic"}, "notes_on_the_results": {"notes": ["The zone's boundary is listed only where a wave doubles the cell. The softest mode there has 70% of its kinetic energy on Te and 30% on Cr, and moves the atoms mostly perpendicular to c.", "The spectrum has no gap wider than 6 cm⁻¹.", "The forces are those of its calculated ferromagnetic order at 0 K.", "The remaining notes are on the crystal's structure and ground state.", "The crystal's relaxation began in space group Pnma with 8 atoms in the primitive cell, and ended within 0.03 Å of the higher symmetry of space group P6_3/mmc."]}, "run_times": {"this_property": ["r²SCAN single point (4 atoms, 1,920 k-points, spin-polarised): 41 s on 4 vCPUs (Intel Xeon).", "r²SCAN single point, 10 runs (spin-polarised): from 30 s (4 atoms, 1,920 k-points) to 2.3 min (8 atoms, 960 k-points) on 16 vCPUs, summing to 18 min.", "phonopy, phonon spectrum and thermal properties from given force constants (4 atoms): 2 s on 4 vCPUs (AMD EPYC).", "phonopy, phonon density of states from given force constants (4 atoms): 3 s on 4 vCPUs (AMD EPYC).", "phonopy, phonon dispersion from given force constants (4 atoms): 3 s on 4 vCPUs (AMD EPYC).", "Together these used 4.8 vCPU-hours."]}}